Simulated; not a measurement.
{"material": "Na(110) on N-ended Ta₂N(−12−11) (ε-Fe₂N structure)", "family": "metal films on conducting carbides and nitrides", "design": {"metal": "Na(110)", "substrate": "Ta2N(-12-11):N"}, "interface": "Na(110) on N-ended Ta₂N(−12−11) (ε-Fe₂N structure)", "metal_structure": "bcc", "model": "A clean film on a clean face, at 0 K. It is strained to a common cell with at least six of its atoms to a layer, and never to a smaller one or a multiple of that, even where the two lattices match, so it usually meets the face at many different sites. The work of adhesion is the work to part them, or twice the metal's surface energy if that is less. The contact angle follows from it by the Young–Dupré equation.", "method": "r²SCAN+rVV10 with PAW at 450 eV, in the DFT code. The learned potential PET-MAD searched for the face's reconstruction and the film's placing, and DFT relaxed the lowest that it found, with the ceramic's lower half held and the film's outer layers rigid. There is no dipole correction. Each material's crystal and surface energy, and an insulator's band edges, were calculated once beforehand, and aren't among this design's timed runs.", "check_against_measurements": {"summary": "The work of adhesion was compared with published wetting, mostly read at second hand (Samsonov 1980, Xiao 1996, Nicholas 1998, Frage 2002, and others). Nearly all is of liquid drops, whose works were divided by 0.78, the median ratio of the liquids' measured tensions to the calculated surface energies. Only six pairs on these crystals were scored, too few for a verdict. Changes between Ag, Cu, Co and Ni on TiN were 0.89 J/m² off, against 1.68 for predicting none. The one change of substrate was 2.7 J/m² off, against a single doubtful angle for Co on ZrN, so the least change is supported only for a change of metal. On TiN and TiC, Ag, Cu, Co and Sn came out 0.5 to 1.2 J/m² too high. Pairs that reacted in the laboratory or were disputed were left out, though some are allowed here, such as Co on TiC. The angle was not scored, and the height is unchecked. Those six are all on the rock salt structure. Two that were found later, Cu on Mo₂C and Ag on Ti₂SnC, were missed by 0.1 and 0.2 J/m². The second was calculated to wet fully, so its value is just twice silver's surface energy. The other structures are unchecked, as are films of Sb, Bi and compounds.", "properties": {"work of adhesion": {"bar": "missed, with an error in a change of 1.30 J/m² where at most 0.45 was allowed, on 4 independent changes where 8 were needed", "least_change_taken_as_resolved": "1.5 J/m²"}}}, "warnings": ["This face's ending names its highest atoms, or an ionic crystal's highest cation, which needn't make up its whole outer plane.", "To fit the cell, the film is strained by over 7% in one direction, far more than a thick film would hold. The work to part is that strained film's, while the metal's surface energy, which sets the contact angle and caps the work of adhesion, is the unstrained one."], "caution": "Some of these results are doubtful; see the notes after them.", "work_of_adhesion_J_per_m2": 0.53, "work_to_part_J_per_m2": 1.07, "work_to_part_before_sides_relax_J_per_m2": 1.16, "work_to_part_by_PET_MAD_J_per_m2": 1.01, "given_back_as_sides_relax_J_per_m2": {"film": 0.05, "ceramic": 0.04}, "contact_angle_degrees": 0, "metal_surface_energy_J_per_m2": 0.26, "ceramic_surface_energy_mean_of_both_faces_J_per_m2": 2.78, "first_layer_above_highest_ceramic_atom_angstrom": 1.73, "first_layer_to_nearest_ceramic_atom": {"Na–Ta": {"least_angstrom": 3.24, "mean_angstrom": 3.27, "film_atoms": 8, "film_atoms_near_the_least": 8, "near_means_within_angstrom": 0.35}, "Na–N": {"least_angstrom": 2.47, "mean_angstrom": 2.86, "film_atoms": 8, "film_atoms_near_the_least": 6, "near_means_within_angstrom": 0.35}}, "in_the_top_angstrom_of_a_cell_of_the_bare_face": "3 N and 2 Ta", "area_angstrom2": 102.1, "film_principal_strains": [0.0744, -0.0517], "angle_as_laid_between_film_shortest_in_plane_bond_and_face_shortest_repeat_degrees": 0.0, "k_mesh": [4, 2, 1], "crystals": ["Ta₂N is indexed in P-31m, with a = 5.279 Å, c = 4.921 Å, as DFT relaxed it. It started from the Materials Project's entry mp-1079438, which PET-MAD relaxed first."], "structure_relaxed_by_PET_MAD": {"cell_angstrom": [[7.217, 0.0, 0.0], [2.849, 14.149, 0.0], [0.0, 0.0, 30.026]], "elements": ["Ta", "Ta", "Ta", "Ta", "Ta", "Ta", "N", "N", "N", "N", "Ta", "Ta", "Ta", "Ta", "Ta", "Ta", "N", "N", "Ta", "Ta", "Ta", "Ta", "Ta", "Ta", "N", "N", "N", "N", "Ta", "Ta", "Ta", "Ta", "Ta", "Ta", "N", "N", "Ta", "Ta", "Ta", "Ta", "Ta", "Ta", "N", "N", "N", "N", "Ta", "Ta", "Ta", "Ta", "Ta", "Ta", "N", "N", "Ta", "Ta", "Ta", "Ta", "Ta", "Ta", "N", "N", "N", "N", "Ta", "Ta", "Ta", "Ta", "Ta", "Ta", "N", "N", "Na", "Na", "Na", "Na", "Na", "Na", "Na", "Na", "Na", "Na", "Na", "Na", "Na", "Na", "Na", "Na", "Na", "Na", "Na", "Na", "Na", "Na", "Na", "Na", "Na", "Na", "Na", "Na", "Na", "Na", "Na", "Na"], "positions_angstrom": [[1.958, 1.602, 5.676], [3.382, 8.676, 5.676], [7.266, 3.865, 5.649], [8.69, 10.94, 5.649], [5.224, 6.359, 5.649], [6.648, 13.434, 5.649], [7.007, 1.796, 5.5], [8.431, 8.871, 5.5], [3.145, 6.513, 5.501], [4.569, 13.588, 5.501], [2.906, 4.387, 5.88], [4.33, 11.462, 5.88], [4.875, 1.981, 5.88], [6.3, 9.056, 5.88], [8.278, 6.776, 5.95], [9.702, 13.851, 5.95], [6.759, 5.533, 6.813], [8.183, 12.608, 6.813], [5.252, 4.3, 7.81], [6.677, 11.374, 7.81], [7.16, 1.908, 7.843], [8.584, 8.983, 7.843], [3.284, 6.642, 7.844], [4.708, 13.716, 7.844], [3.113, 4.486, 7.971], [4.538, 11.561, 7.971], [5.013, 2.166, 7.97], [6.437, 9.24, 7.97], [4.836, 0.018, 8.198], [6.26, 7.093, 8.198], [0.973, 4.736, 8.197], [2.398, 11.811, 8.197], [2.894, 2.368, 8.208], [4.318, 9.442, 8.208], [1.424, 1.166, 9.18], [2.849, 8.241, 9.18], [8.603, 7.042, 10.206], [10.027, 14.117, 10.202], [3.292, 4.652, 10.139], [4.715, 11.726, 10.138], [5.205, 2.314, 10.13], [6.629, 9.388, 10.132], [5.036, 0.184, 10.374], [6.46, 7.259, 10.377], [1.174, 4.901, 10.378], [2.596, 11.975, 10.377], [0.982, 2.771, 10.515], [2.404, 9.845, 10.517], [2.911, 0.408, 10.515], [4.336, 7.484, 10.518], [6.256, 5.121, 10.581], [7.678, 12.195, 10.58], [4.728, 3.872, 11.497], [6.15, 10.947, 11.498], [3.206, 2.626, 12.402], [4.627, 9.701, 12.405], [5.198, 0.362, 12.521], [6.622, 7.436, 12.528], [1.344, 5.015, 12.55], [2.765, 12.089, 12.548], [1.134, 2.861, 12.811], [2.554, 9.936, 12.815], [3.04, 0.533, 12.796], [4.463, 7.607, 12.799], [4.208, 5.522, 12.707], [5.63, 12.599, 12.706], [6.258, 3.033, 12.693], [7.677, 10.108, 12.694], [0.884, 0.72, 12.839], [2.308, 7.794, 12.845], [8.078, 6.603, 13.696], [9.5, 13.68, 13.692], [8.382, 2.744, 15.414], [11.891, 2.555, 15.45], [9.769, 6.032, 15.581], [13.626, 5.705, 15.256], [13.269, 9.704, 15.464], [9.749, 9.834, 15.429], [15.026, 12.805, 15.247], [11.124, 13.143, 15.57], [9.878, 0.71, 18.444], [6.257, 0.726, 18.473], [11.068, 4.221, 18.586], [7.477, 4.271, 18.611], [12.305, 7.688, 18.45], [8.687, 7.821, 18.553], [14.509, 11.34, 18.586], [10.891, 11.259, 18.642], [8.724, 2.534, 21.55], [12.332, 2.534, 21.55], [10.338, 6.072, 21.55], [13.947, 6.072, 21.55], [11.953, 9.609, 21.55], [8.344, 9.609, 21.55], [13.567, 13.146, 21.55], [9.959, 13.146, 21.55], [9.721, 0.766, 24.526], [6.113, 0.766, 24.526], [11.336, 4.303, 24.526], [7.727, 4.303, 24.526], [12.95, 7.84, 24.526], [9.341, 7.84, 24.526], [14.564, 11.378, 24.526], [10.956, 11.378, 24.526]]}, "structure_relaxed_by_DFT": {"cell_angstrom": [[7.217, 0.0, 0.0], [2.849, 14.149, 0.0], [0.0, 0.0, 30.026]], "elements": ["Ta", "Ta", "Ta", "Ta", "Ta", "Ta", "N", "N", "N", "N", "Ta", "Ta", "Ta", "Ta", "Ta", "Ta", "N", "N", "Ta", "Ta", "Ta", "Ta", "Ta", "Ta", "N", "N", "N", "N", "Ta", "Ta", "Ta", "Ta", "Ta", "Ta", "N", "N", "Ta", "Ta", "Ta", "Ta", "Ta", "Ta", "N", "N", "N", "N", "Ta", "Ta", "Ta", "Ta", "Ta", "Ta", "N", "N", "Ta", "Ta", "Ta", "Ta", "Ta", "Ta", "N", "N", "N", "N", "Ta", "Ta", "Ta", "Ta", "Ta", "Ta", "N", "N", "Na", "Na", "Na", "Na", "Na", "Na", "Na", "Na", "Na", "Na", "Na", "Na", "Na", "Na", "Na", "Na", "Na", "Na", "Na", "Na", "Na", "Na", "Na", "Na", "Na", "Na", "Na", "Na", "Na", "Na", "Na", "Na"], "positions_angstrom": [[1.958, 1.602, 5.676], [3.382, 8.676, 5.676], [7.266, 3.865, 5.649], [8.69, 10.94, 5.649], [5.224, 6.359, 5.649], [6.648, 13.434, 5.649], [7.007, 1.796, 5.5], [8.431, 8.871, 5.5], [3.145, 6.513, 5.501], [4.569, 13.588, 5.501], [2.906, 4.387, 5.88], [4.33, 11.462, 5.88], [4.875, 1.981, 5.88], [6.3, 9.056, 5.88], [8.278, 6.776, 5.95], [9.702, 13.851, 5.95], [6.759, 5.533, 6.813], [8.183, 12.608, 6.813], [5.252, 4.3, 7.81], [6.677, 11.374, 7.81], [7.16, 1.908, 7.843], [8.584, 8.983, 7.843], [3.284, 6.642, 7.844], [4.708, 13.716, 7.844], [3.113, 4.486, 7.971], [4.538, 11.561, 7.971], [5.013, 2.166, 7.97], [6.437, 9.24, 7.97], [4.836, 0.018, 8.198], [6.26, 7.093, 8.198], [0.973, 4.736, 8.197], [2.398, 11.811, 8.197], [2.894, 2.368, 8.208], [4.318, 9.442, 8.208], [1.424, 1.166, 9.18], [2.849, 8.241, 9.18], [8.604, 7.041, 10.198], [10.029, 14.116, 10.197], [3.302, 4.663, 10.136], [4.725, 11.738, 10.136], [5.22, 2.315, 10.13], [6.644, 9.389, 10.131], [5.056, 0.164, 10.367], [6.48, 7.239, 10.369], [1.166, 4.922, 10.372], [2.588, 11.996, 10.371], [1.01, 2.775, 10.504], [2.431, 9.849, 10.504], [2.92, 0.429, 10.498], [4.344, 7.504, 10.498], [6.251, 5.112, 10.54], [7.673, 12.187, 10.541], [4.737, 3.872, 11.516], [6.158, 10.946, 11.516], [3.234, 2.636, 12.396], [4.652, 9.71, 12.394], [5.224, 0.35, 12.508], [6.647, 7.424, 12.512], [1.362, 5.044, 12.526], [2.782, 12.118, 12.526], [1.172, 2.895, 12.788], [2.589, 9.969, 12.789], [3.092, 0.555, 12.763], [4.514, 7.63, 12.764], [4.237, 5.562, 12.659], [5.656, 12.637, 12.659], [6.304, 3.036, 12.642], [7.721, 10.11, 12.644], [0.911, 0.729, 12.803], [2.334, 7.803, 12.802], [8.09, 6.617, 13.697], [9.51, 13.692, 13.696], [8.474, 2.779, 15.398], [11.96, 2.658, 15.467], [9.774, 6.114, 15.577], [13.642, 5.711, 15.284], [13.275, 9.804, 15.459], [9.778, 9.846, 15.418], [15.053, 12.812, 15.277], [11.151, 13.198, 15.568], [9.867, 0.724, 18.374], [6.235, 0.732, 18.435], [11.016, 4.258, 18.532], [7.426, 4.253, 18.524], [12.318, 7.706, 18.367], [8.703, 7.839, 18.504], [14.471, 11.373, 18.53], [10.841, 11.29, 18.576], [8.724, 2.55, 21.502], [12.332, 2.55, 21.502], [10.338, 6.087, 21.502], [13.947, 6.087, 21.502], [11.953, 9.624, 21.502], [8.344, 9.624, 21.502], [13.567, 13.162, 21.502], [9.959, 13.162, 21.502], [9.721, 0.781, 24.478], [6.113, 0.781, 24.478], [11.336, 4.318, 24.478], [7.727, 4.318, 24.478], [12.95, 7.856, 24.478], [9.341, 7.856, 24.478], [14.564, 11.393, 24.478], [10.956, 11.393, 24.478]]}, "work_of_adhesion_is_capped": "The calculated work to part is larger than the metal's own work of cohesion, so the work of adhesion is the latter. The work to part is the interface's, and a margin of under about 0.1 J/m² doesn't settle which would break first.", "notes_on_the_results": {"warnings": ["The first layer's atoms have moved sideways against one another by 0.9 Å in rms, so that layer has turned or rearranged under the rest of the film, and the results are for that structure. In PET-MAD this placing takes 1.01 J/m² to part, against a median of 0.98 for all 16."]}, "run_times": ["search of a film's placings with PET-MAD (104 atoms): 59 s on 16 vCPUs (AMD EPYC).", "r²SCAN+rVV10 relaxation of a slab, 5 runs (32 to 104 atoms): 27 to 319 s each on 16 vCPUs (AMD EPYC)."]}